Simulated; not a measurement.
{"formula": "ZnIn2O4", "space_group": "Fd-3m", "property": "electronic permittivity and Born charges", "method": {"name": "HSE06 perturbation theory, with the ions held, on the structure from r²SCAN", "program": "dft", "known_error": "In our tests of HSE06 on 19 crystals without moments, the electronic permittivity was typically 2% from the measured one, and at worst 35% too low."}, "notes": ["The indices and the reflectance, at normal incidence, hold well below the gap and above the vibrations, and the polarisability is by Clausius and Mossotti's relation.", "Tensors have x along a and y in the plane of a and b, and a Born tensor is that of the atom at its site's listed position, with a row for each direction of the field.", "The structure's stability wasn't tested in HSE06.", "The remaining notes are on the crystal's structure and ground state.", "The gap of an oxide of Zn, Cd, In or tetravalent Sn in r²SCAN is often half the real one."], "caution": "The crystal's structure or ground state is in some doubt; see the notes after the results.", "values": {"electronic_permittivity": 3.9, "refractive_index": 1.98, "principal_refractive_indices": [1.976, 1.976, 1.976], "birefringence": 0.0, "reflectance_below_the_gap": 0.108, "electronic_polarisability_Å3_per_formula_unit": 10.4, "electronic_permittivity_tensor": [[3.9, 0, 0], [0, 3.9, 0], [0, 0, 3.9]], "born_charges_e": [{"site": "Zn", "mean": 2.43}, {"site": "In", "mean": 3.12, "tensor": [[3.12, 0.27, 0.27], [0.27, 3.12, 0.27], [0.27, 0.27, 3.12]]}, {"site": "O", "mean": -2.17, "tensor": [[-2.17, -0.17, -0.17], [-0.17, -2.17, -0.17], [-0.17, -0.17, -2.17]]}]}, "structure": {"origin_choice": 2, "cell": {"a": 8.925}, "sites": [["Zn", "8a", 0.125, 0.125, 0.125], ["In", "16d", 0.5, 0.5, 0.5], ["O", "32e", 0.256, 0.256, 0.256]], "relaxed_in": "r²SCAN", "starting_structure": "a calculated one from the Materials Project"}, "ground_state": {"method": "r²SCAN", "program": "dft", "energy_above_hull_meV_per_atom": 33, "magnetic_order": "none"}, "notes_on_the_results": {"notes": ["The remaining notes are on the crystal's structure and ground state.", "Learned potentials relaxed some other structures of this formula and put them higher, and DFT didn't calculate them, so one may still be lower."]}, "run_times": {"this_property": ["HSE06 single point (14 atoms, 3×3×3 k-mesh): 14 s on 16 vCPUs (AMD EPYC).", "HSE06 DFPT permittivity and Born charges with their ground state (14 atoms, 3×3×3 k-mesh, 6×6×6 k-mesh for the field's response in a reduced basis, 2×2×2 k-mesh for the exact exchange in that response): 4.8 min on 16 vCPUs (AMD EPYC).", "Together these used 81 vCPU-minutes."]}}